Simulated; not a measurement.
{"formula": "WS2", "space_group": "P-6m2", "property": "point defect", "of": {"defect": "Cl on S's site", "site": ["S", "2h", "1/3", "2/3", 0.0809]}, "method": {"name": "HSE06 supercell at one k-point, with the atoms held where r²SCAN+rVV10 left them after a search in PBEsol, and corrected for its size", "program": "VASP 6.6.1, with our DFT code for the band gap and the permittivities, and pydefect 0.10.1 for the correction"}, "notes": ["Charges from +1 to −1 were calculated, in a supercell of 81 atoms whose images lie 9.5 Å apart. There, at one mean-value k-point, away from Γ, VASP relaxed 13 defect structures with PBEsol, and then, with r²SCAN+rVV10, the best at each charge that the defect held. A relaxation stops, often at its first step in the second functional, once it is predicted to gain under 4 meV more in the first or 8 meV in the second, and that gain is counted. One that runs out of steps may have up to 50 meV left. The size correction (after Kumagai and Oba) uses a static permittivity of 4.8 to 12.9 by axis. Of three sites it is on the one that is lowest at a charge of +1, by 0.08 and 0.09 eV in PBEsol. Its other charges were started only there, and on another site its levels may differ.", "Only the nearest neighbours are listed, so longer bonds may be left out.", "The remaining notes are on the crystal's structure and ground state.", "The gap in r²SCAN+rVV10 is typically 20 to 30% too narrow, by our tests."], "caution": "Some of these results are doubtful; see the notes after them.", "structure": {"cell": {"a": 3.169, "c": 19.319}, "sites": [["W", "1a", 0, 0, 0], ["W", "2h", "1/3", "2/3", 0.3233], ["S", "2g", 0, 0, 0.2424], ["S", "2g", 0, 0, 0.4042], ["S", "2h", "1/3", "2/3", 0.0809]], "relaxed_in": "r²SCAN+rVV10", "starting_structure": "a calculated one from the Alexandria database"}, "values": {"host_band_gap_eV": 1.68, "stable_charges": [1, 0], "transition_levels": [{"charges": "+1/0", "above_valence_band_eV": 1.2, "below_conduction_band_eV": 0.49}]}, "ground_state": {"method": "r²SCAN+rVV10", "program": "our DFT code", "energy_above_hull_meV_per_atom": 8, "magnetic_order": "none"}, "notes_on_the_results": {"notes": ["VASP then ran HSE06 on four of the defect's structures and on the perfect cell, with the atoms held. Those are the states that were stable in r²SCAN or might become so, and the hybrid hasn't tested any other charge. The valence-band top is the perfect cell's highest level, moved by r²SCAN's step from its k-point to the true top, and the gap of 1.7 eV is HSE06's by our DFT code. These values leave out spin–orbit coupling, which narrows the ground state's gap by 0.07 eV.", "As the Fermi level rises through the gap, the defect's charge goes from +1 to 0. (+1/0) lies 1.20 eV above the valence-band top and 0.49 eV below the conduction-band bottom. No negative state was found to be stable in the gap (though the crossing (0/−1) lies only 0.09 eV inside the conduction band).", "Counting from the valence-band top, the study from r²SCAN+rVV10's energies, in the same gap, has (+1/0) at 1.16 eV; (0/−1) at 1.58 eV.", "At a charge of +1, it has 3 W at 2.45 Å, where S had 3 W at 2.41 Å. At a charge of 0, with one unpaired electron and 64% of the atoms' spin on one W, it has 3 W at 2.46 to 2.76 Å, where S had 3 W at 2.41 Å.", "In r²SCAN another spin lay about as low at a charge of −1. The hybrid wasn't run with that spin, so such a charge may be more stable than it seems here.", "The remaining notes are on the crystal's structure and ground state.", "The crystal lies 8 meV per atom above another structure of this formula, a measured one (COD 9012191) in space group P6_3/mmc."], "on_the_method": {"known_error": "Twenty donors' levels were 0.13 eV from measured ones on average, but the eight deeper than 0.1 eV were 0.3 off and the worst 1.2."}}, "run_times": {"this_property": ["Our DFT code, r²SCAN single point, 2 runs (9 atoms): 6 s (98 k-points) and 12 s (288 k-points) on 4 vCPUs (AMD EPYC).", "Our DFT code, r²SCAN single point with band energies, 3 runs (9 atoms, 98 k-points): from 6 s (bands at 8 k-points) to 14 s (bands at 67 k-points) on 4 vCPUs (AMD EPYC), summing to 29 s.", "Our DFT code, HSE06 single point with band energies (9 atoms, 162 k-points, bands at 2 k-points): 59 s on 16 vCPUs (Intel Xeon).", "Our DFT code, r²SCAN single point with band energies (9 atoms, 162 k-points, bands at 4 k-points): 9 s on 4 vCPUs (Intel Xeon).", "Our DFT code, r²SCAN DFPT Γ-point phonons, permittivity and Born charges with their ground state (9 atoms, 162 k-points, further k-points of its own for the field's response): 32 s on 16 vCPUs (Intel Xeon).", "pydefect, finite-size charge corrections, 21 runs: 2 to 5 s each on 4 vCPUs, summing to 52 s.", "Its runs, timed or not, include those on the perfect crystal, and the semilocal search for the defect's structures."]}}